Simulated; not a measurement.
{"series": "Wurtzites with 8 Y on cation sites, in a cell of 48 formula units, stress-free", "what_changes": "the host", "about": "These values are gathered from the members' own records, and the series may have further members that aren't given here. A pair of members is compared in the methods that have both. The methods disagree on it if two put it in opposite orders, each by more than any stated margin, and it's otherwise too close to tell if one is within that margin. Signs are counted likewise. A percentage is null where the mean size is within the margin. Agreement between methods doesn't show that they're right.", "quantities": [{"quantity": "the rock salt phase's energy over the wurtzite phase's, in meV per formula unit", "methods_and_checks": ["DFT, from structures that the learned potential PET-MAD proposed. Each semilocal functional has its own relaxations, and any other method is a single point on those of r²SCAN+rVV10. Rock salt's cations are always quasi-random. The nearest checks against measurements follow, for r²SCAN+rVV10. The dopant's share past which rock salt is lower than wurtzite, against where it first appears in films: 33% off on 4 values (mark 25%). This missed our marks. It's 49% against 35 to 40% in AlScN, 37% against 58% in ZnMgO, and 19% against 30% in AlCrN."], "members": [{"member": "AlN", "r²SCAN+rVV10": 365.4, "r²SCAN": 406.0, "PBEsol": 264.9, "LDA": 258.6, "HSE06": 361.1}, {"member": "GaN", "note": "Its own record lists a doubt. In r²SCAN, the rock salt phase distorted past our own limit of 0.40 Å rms.", "r²SCAN+rVV10": 622.7, "PBEsol": 585.2, "LDA": 595.3, "HSE06": 678.5}, {"member": "Al0.75Sc0.25N", "r²SCAN+rVV10": 146.7, "r²SCAN": 190.5, "PBEsol": 74.1, "LDA": 56.7, "HSE06": 159.5}, {"member": "Al0.67Sc0.33N", "r²SCAN+rVV10": 95.3, "r²SCAN": 139.3, "PBEsol": 32.0, "LDA": 13.4, "HSE06": 112.3}, {"member": "Al0.83Sc0.17N", "r²SCAN+rVV10": 206.6, "r²SCAN": 249.5, "PBEsol": 126.1, "LDA": 111.6, "HSE06": 214.3}, {"member": "Ga0.75Sc0.25N", "r²SCAN+rVV10": 280.6, "r²SCAN": 330.2, "PBEsol": 255.6, "LDA": 246.3, "HSE06": 339.3}], "agreement": {"margin": 2.0, "all methods": {"on_each_member's_sign": {"agree": 6, "disagree": 0}, "on_each_pair's_order": {"agree": 15, "disagree": 0}}, "PBEsol against r²SCAN+rVV10": {"on_each_member's_sign": {"agree": 6, "disagree": 0}, "on_each_pair's_order": {"agree": 15, "disagree": 0}, "mean_difference": -63.2, "mean_absolute_difference_as_percent_of_the_mean_size": 22.1, "mean_absolute_difference_in_changes_between_members_as_percent_of_their_mean_size": 15.3}, "LDA against r²SCAN+rVV10": {"on_each_member's_sign": {"agree": 6, "disagree": 0}, "on_each_pair's_order": {"agree": 15, "disagree": 0}, "mean_difference": -72.6, "mean_absolute_difference_as_percent_of_the_mean_size": 25.4, "mean_absolute_difference_in_changes_between_members_as_percent_of_their_mean_size": 17.4}, "HSE06 against r²SCAN+rVV10": {"on_each_member's_sign": {"agree": 6, "disagree": 0}, "on_each_pair's_order": {"agree": 15, "disagree": 0}, "mean_difference": 24.6, "mean_absolute_difference_as_percent_of_the_mean_size": 9.1, "mean_absolute_difference_in_changes_between_members_as_percent_of_their_mean_size": 13.8}, "r²SCAN against r²SCAN+rVV10": {"on_each_member's_sign": {"agree": 5, "disagree": 0}, "on_each_pair's_order": {"agree": 10, "disagree": 0}, "mean_difference": 44.2, "mean_absolute_difference_as_percent_of_the_mean_size": 20.2, "mean_absolute_difference_in_changes_between_members_as_percent_of_their_mean_size": 2.8}}}, {"quantity": "the wurtzite phase's gap, in eV", "methods_and_checks": ["DFT, from structures that the learned potential PET-MAD proposed. Each semilocal functional has its own relaxations, and any other method is a single point on those of r²SCAN+rVV10. The gap counts a defect's level. The nearest checks against measurements follow. The HSE06 gap, against AlScN, AlBN, AlYN and ZnMgO films: 12% off on 13 values (mark 10%); the changes are 39% off; 7 of 8 go the right way. This missed our marks."], "members": [{"member": "AlN", "r²SCAN+rVV10": 3.88, "r²SCAN": 3.9, "PBEsol": 3.25, "LDA": 3.41, "HSE06": 4.65}, {"member": "GaN", "r²SCAN+rVV10": 2.33, "r²SCAN": 2.33, "PBEsol": 1.89, "LDA": 2.07, "HSE06": 3.16}, {"member": "Al0.75Sc0.25N", "r²SCAN+rVV10": 3.34, "r²SCAN": 3.38, "PBEsol": 2.88, "LDA": 2.84, "HSE06": 4.17}, {"member": "Al0.67Sc0.33N", "r²SCAN+rVV10": 3.12, "r²SCAN": 3.17, "PBEsol": 2.65, "LDA": 2.54, "HSE06": 3.97}, {"member": "Al0.83Sc0.17N", "r²SCAN+rVV10": 3.46, "r²SCAN": 3.49, "PBEsol": 2.98, "LDA": 3.01, "HSE06": 4.25}, {"member": "Ga0.75Sc0.25N", "r²SCAN+rVV10": 2.58, "r²SCAN": 2.6, "PBEsol": 2.16, "LDA": 2.3, "HSE06": 3.37}], "agreement": {"margin": 0.03, "all methods": {"on_each_member's_sign": {"agree": 6, "disagree": 0}, "on_each_pair's_order": {"agree": 15, "disagree": 0}}, "r²SCAN against r²SCAN+rVV10": {"on_each_member's_sign": {"agree": 6, "disagree": 0}, "on_each_pair's_order": {"agree": 15, "disagree": 0}, "mean_difference": 0.0267, "mean_absolute_difference_as_percent_of_the_mean_size": 0.9, "mean_absolute_difference_in_changes_between_members_as_percent_of_their_mean_size": 3.0}, "PBEsol against r²SCAN+rVV10": {"on_each_member's_sign": {"agree": 6, "disagree": 0}, "on_each_pair's_order": {"agree": 15, "disagree": 0}, "mean_difference": -0.483, "mean_absolute_difference_as_percent_of_the_mean_size": 15.5, "mean_absolute_difference_in_changes_between_members_as_percent_of_their_mean_size": 11.1}, "LDA against r²SCAN+rVV10": {"on_each_member's_sign": {"agree": 6, "disagree": 0}, "on_each_pair's_order": {"agree": 15, "disagree": 0}, "mean_difference": -0.423, "mean_absolute_difference_as_percent_of_the_mean_size": 13.6, "mean_absolute_difference_in_changes_between_members_as_percent_of_their_mean_size": 21.5}, "HSE06 against r²SCAN+rVV10": {"on_each_member's_sign": {"agree": 6, "disagree": 0}, "on_each_pair's_order": {"agree": 15, "disagree": 0}, "mean_difference": 0.81, "mean_absolute_difference_as_percent_of_the_mean_size": 26.0, "mean_absolute_difference_in_changes_between_members_as_percent_of_their_mean_size": 5.3}}}, {"quantity": "the barrier to uniform reversal by the layered hexagonal structure, in meV per formula unit", "methods_and_checks": ["DFT, from structures that the learned potential PET-MAD proposed. Each semilocal functional has its own relaxations, and any other method is a single point on those of r²SCAN+rVV10. A barrier is its top over the starting state, so it leaves out the larger climb from any lower structure on the way. Barriers have no measured values. The nearest checks against measurements follow, for r²SCAN+rVV10. The steepest slope of a uniform reversal's energy against its polarisation, in stress-free cells, against alloy films' coercive fields: 4.0 times as large on 9 values (mark 50%). This missed our marks. In clamped AlScN it's 6 times. Films switch by nuclei and moving walls. That slope's relative changes, against those of coercive fields: the changes are 39% off; 12 of 14 go the right way. This met our marks."], "members": [{"member": "AlN", "r²SCAN+rVV10": 237.4, "r²SCAN": 245.9, "PBEsol": 191.1, "LDA": 192.1, "HSE06": 230.1}, {"member": "GaN", "r²SCAN+rVV10": 358.6, "r²SCAN": 365.0, "PBEsol": 331.9, "LDA": 344.4, "HSE06": 360.6}, {"member": "Al0.75Sc0.25N", "r²SCAN+rVV10": 117.6, "r²SCAN": 126.6, "PBEsol": 79.8, "LDA": 75.5, "HSE06": 112.8}, {"member": "Al0.67Sc0.33N", "r²SCAN+rVV10": 89.4, "r²SCAN": 97.8, "PBEsol": 58.2, "LDA": 54.1, "HSE06": 85.6}, {"member": "Al0.83Sc0.17N", "r²SCAN+rVV10": 149.7, "r²SCAN": 158.6, "PBEsol": 109.5, "LDA": 106.4, "HSE06": 143.9}, {"member": "Ga0.75Sc0.25N", "r²SCAN+rVV10": 164.7, "r²SCAN": 174.2, "PBEsol": 143.1, "LDA": 143.6, "HSE06": 170.5}], "agreement": {"margin": 2.0, "all methods": {"on_each_member's_sign": {"agree": 6, "disagree": 0}, "on_each_pair's_order": {"agree": 15, "disagree": 0}}, "r²SCAN against r²SCAN+rVV10": {"on_each_member's_sign": {"agree": 6, "disagree": 0}, "on_each_pair's_order": {"agree": 15, "disagree": 0}, "mean_difference": 8.45, "mean_absolute_difference_as_percent_of_the_mean_size": 4.5, "mean_absolute_difference_in_changes_between_members_as_percent_of_their_mean_size": 1.0}, "PBEsol against r²SCAN+rVV10": {"on_each_member's_sign": {"agree": 6, "disagree": 0}, "on_each_pair's_order": {"agree": 15, "disagree": 0}, "mean_difference": -34.0, "mean_absolute_difference_as_percent_of_the_mean_size": 18.2, "mean_absolute_difference_in_changes_between_members_as_percent_of_their_mean_size": 9.9}, "LDA against r²SCAN+rVV10": {"on_each_member's_sign": {"agree": 6, "disagree": 0}, "on_each_pair's_order": {"agree": 15, "disagree": 0}, "mean_difference": -33.6, "mean_absolute_difference_as_percent_of_the_mean_size": 18.0, "mean_absolute_difference_in_changes_between_members_as_percent_of_their_mean_size": 13.3}, "HSE06 against r²SCAN+rVV10": {"on_each_member's_sign": {"agree": 6, "disagree": 0}, "on_each_pair's_order": {"agree": 15, "disagree": 0}, "mean_difference": -2.32, "mean_absolute_difference_as_percent_of_the_mean_size": 2.6, "mean_absolute_difference_in_changes_between_members_as_percent_of_their_mean_size": 5.2}}}, {"quantity": "the barrier on the lowest free path found, in meV per formula unit", "methods_and_checks": ["DFT, from structures that the learned potential PET-MAD proposed. Each semilocal functional has its own relaxations, and any other method is a single point on those of r²SCAN+rVV10. A barrier is its top over the starting state, so it leaves out the larger climb from any lower structure on the way. On a free path the rows of atoms needn't reverse in step, so its barrier depends on the cell's size. The main method is r²SCAN+rVV10. The other methods have only the saddle that is highest in the main one. Barriers have no measured values. The nearest checks against measurements follow, for r²SCAN+rVV10. The steepest slope of a uniform reversal's energy against its polarisation, in stress-free cells, against alloy films' coercive fields: 4.0 times as large on 9 values (mark 50%). This missed our marks. In clamped AlScN it's 6 times. Films switch by nuclei and moving walls. That slope's relative changes, against those of coercive fields: the changes are 39% off; 12 of 14 go the right way. This met our marks."], "members": [{"member": "AlN", "r²SCAN+rVV10": 62.7, "r²SCAN": 60.0, "PBEsol": 60.8, "LDA": 63.1, "HSE06": 59.2}, {"member": "GaN", "r²SCAN+rVV10": 90.2, "r²SCAN": 85.5, "PBEsol": 85.3, "LDA": 90.8, "HSE06": 83.2}, {"member": "Al0.75Sc0.25N", "r²SCAN+rVV10": 46.4, "r²SCAN": 45.0, "PBEsol": 42.1, "LDA": 42.7, "HSE06": 43.2}, {"member": "Al0.67Sc0.33N", "r²SCAN+rVV10": 42.7, "r²SCAN": 41.6, "PBEsol": 38.9, "LDA": 38.5, "HSE06": 40.0}, {"member": "Al0.83Sc0.17N", "r²SCAN+rVV10": 46.3, "r²SCAN": 42.3, "PBEsol": 46.0, "LDA": 49.1, "HSE06": 40.6}, {"member": "Ga0.75Sc0.25N", "r²SCAN+rVV10": 60.6, "r²SCAN": 58.0, "PBEsol": 55.7, "LDA": 58.4, "HSE06": 56.3}], "agreement": {"margin": 2.0, "all methods": {"on_each_member's_sign": {"agree": 6, "disagree": 0}, "on_each_pair's_order": {"agree": 12, "disagree": 1, "too_close_to_tell": 2}}, "r²SCAN against r²SCAN+rVV10": {"on_each_member's_sign": {"agree": 6, "disagree": 0}, "on_each_pair's_order": {"agree": 12, "disagree": 0, "too_close_to_tell": 3}, "mean_difference": -2.75, "mean_absolute_difference_as_percent_of_the_mean_size": 4.7, "mean_absolute_difference_in_changes_between_members_as_percent_of_their_mean_size": 8.6}, "PBEsol against r²SCAN+rVV10": {"on_each_member's_sign": {"agree": 6, "disagree": 0}, "on_each_pair's_order": {"agree": 14, "disagree": 0, "too_close_to_tell": 1}, "mean_difference": -3.35, "mean_absolute_difference_as_percent_of_the_mean_size": 5.8, "mean_absolute_difference_in_changes_between_members_as_percent_of_their_mean_size": 10.8}, "LDA against r²SCAN+rVV10": {"on_each_member's_sign": {"agree": 6, "disagree": 0}, "on_each_pair's_order": {"agree": 14, "disagree": 0, "too_close_to_tell": 1}, "mean_difference": -1.05, "mean_absolute_difference_as_percent_of_the_mean_size": 4.0, "mean_absolute_difference_in_changes_between_members_as_percent_of_their_mean_size": 16.8}, "HSE06 against r²SCAN+rVV10": {"on_each_member's_sign": {"agree": 6, "disagree": 0}, "on_each_pair's_order": {"agree": 13, "disagree": 0, "too_close_to_tell": 2}, "mean_difference": -4.4, "mean_absolute_difference_as_percent_of_the_mean_size": 7.6, "mean_absolute_difference_in_changes_between_members_as_percent_of_their_mean_size": 9.9}}}, {"quantity": "the polarisation that reverses by the layered hexagonal structure, in μC/cm²", "methods_and_checks": ["DFT, from structures that the learned potential PET-MAD proposed. Each semilocal functional has its own relaxations, and any other method is a single point on those of r²SCAN+rVV10. The nearest checks against measurements follow, for r²SCAN+rVV10. The polarisation, against the remanent one of AlScN, AlBN, AlYN, AlGdN, GaScN and ZnMgO films: 7% off on 15 values (mark 10%); the changes are 37% off; 6 of 6 go the right way. This met our marks."], "members": [{"member": "AlN", "r²SCAN+rVV10": 120.0, "r²SCAN": 119.9, "PBEsol": 118.9, "LDA": 120.6}, {"member": "GaN", "r²SCAN+rVV10": 120.6, "r²SCAN": 120.0, "PBEsol": 120.4, "LDA": 122.7}, {"member": "Al0.75Sc0.25N", "r²SCAN+rVV10": 100.3, "r²SCAN": 101.1, "PBEsol": 98.0, "LDA": 98.1}, {"member": "Al0.67Sc0.33N", "r²SCAN+rVV10": 89.5, "r²SCAN": 91.5, "PBEsol": 85.8, "LDA": 84.2}, {"member": "Al0.83Sc0.17N", "r²SCAN+rVV10": 107.6, "r²SCAN": 107.9, "PBEsol": 106.1, "LDA": 107.1}, {"member": "Ga0.75Sc0.25N", "r²SCAN+rVV10": 103.2, "r²SCAN": 103.8, "PBEsol": 103.2, "LDA": 104.2}], "agreement": {"margin": 0.3, "all methods": {"on_each_member's_sign": {"agree": 6, "disagree": 0}, "on_each_pair's_order": {"agree": 14, "disagree": 0, "too_close_to_tell": 1}}, "r²SCAN against r²SCAN+rVV10": {"on_each_member's_sign": {"agree": 6, "disagree": 0}, "on_each_pair's_order": {"agree": 14, "disagree": 0, "too_close_to_tell": 1}, "mean_difference": 0.5, "mean_absolute_difference_as_percent_of_the_mean_size": 0.7, "mean_absolute_difference_in_changes_between_members_as_percent_of_their_mean_size": 7.3}, "PBEsol against r²SCAN+rVV10": {"on_each_member's_sign": {"agree": 6, "disagree": 0}, "on_each_pair's_order": {"agree": 15, "disagree": 0}, "mean_difference": -1.47, "mean_absolute_difference_as_percent_of_the_mean_size": 1.4, "mean_absolute_difference_in_changes_between_members_as_percent_of_their_mean_size": 11.5}, "LDA against r²SCAN+rVV10": {"on_each_member's_sign": {"agree": 6, "disagree": 0}, "on_each_pair's_order": {"agree": 15, "disagree": 0}, "mean_difference": -0.717, "mean_absolute_difference_as_percent_of_the_mean_size": 1.8, "mean_absolute_difference_in_changes_between_members_as_percent_of_their_mean_size": 21.8}}}]}